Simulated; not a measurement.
{"material": "amorphous Nb₂O₅", "defect": "Ge in place of Nb", "method": "These results are calculated by density functional theory, in the hybrid HSE06 unless a key names another functional. The film is modelled by 6 periodic cells, with no surface, which were chosen from 8 for a low energy and a wide gap. First the learned potential PET-MAD-S 1.6 quenched them from the melt at about 60 K/ps, with springs to keep hot anions from pairing. r²SCAN then aged each by keeping whichever of over 100 local disturbances lowered it, and r²SCAN+rVV10 relaxed it to zero stress. Plain r²SCAN then relaxed its atoms once more. Each site is a random Nb atom of a cell. The film only relaxes about the defect, and isn't melted or annealed with it, so an impurity that was there during growth may be bonded otherwise. Our plane-wave PAW DFT code relaxed each charge at fixed volume and spin, first in r²SCAN (500 eV) from distorted starts and from the neighbouring charges' structures, and then in HSE06 (450 eV) from the best of those, at Γ. Spin–orbit coupling and zero-point motion are left out. Charged cells have Kumagai and Oba's correction, and vertical levels that of Gake et al., both in our own code, with the film's dielectric constants from perturbation theory in r²SCAN, at Γ in one to three of its cells.", "known_error": "In our tests, mostly on vacancies, H and main-group guests in oxides and nitrides, a site's thermodynamic level in HSE06 moved by 0.05 eV in VASP at the same structures (root mean square), by 0.2 in a cell four times as large, and by 0.2 with 60% more starts, which moved a mean of six sites by 0.1. Most hardly moved, and a few by 1 eV or more. Those starts moved HSE06's vertical levels by 0.4 eV, and formation energies in both HSE06 and r²SCAN by 0.2, apart from two sites in Si₃N₄. Where we compared them, HSE06's gaps of such cells lay from about 1.5 eV under measured ones (SiO₂ and AlN) to about 1 over (Nb₂O₅), so whether a level near an edge is in a real film's gap isn't settled.", "check_against_measurements": "In HSE06, eleven vertical levels in amorphous oxides were 0.9 eV from measured absorption, photoemission and detrapping energies (root mean square), which misses our bar of 0.6, though an absorption also has the attraction that these leave out. The error in a change was 1.2 eV, against 2.1 for predicting none. HSE06's thermodynamic levels in two silicate glasses failed against redox potentials in melts: under 80% of pairs were in order, and changes were worse than predicting none. A melt compensates each charge and these cells don't, and the errors follow the defect's charge, by about 1 eV for each unit.", "warnings": ["Some of these results are doubtful; see the notes after them."], "definitions": "A level is the Fermi level at which two relaxed charges are equal in energy, whatever barrier lies between them. A vertical level keeps the atoms of its first charge, and has no attraction between electron and hole. Each method's edges are its own highest filled and lowest empty levels of the same cell with nothing added. They can be tail states, and they and the film's own traps can lie on the miscoordinated atoms that a fast quench leaves. U is the level at which a charge gains an electron less that at which it loses one. It is given only at sites where every carrier is on or beside the defect, and the spin on the Ge changes in both steps with no bond between anions made or broken, so its mean needn't be the difference of the mean levels. A carrier counts as spread if under about half of it lies in a sphere of 15 atoms' volume. So small a cell can't hold a shallow, hydrogen-like state. A state with no unpaired electron is spin-restricted. Each method has its own state of each charge, which is the lowest that it found, except that one with a spread carrier has to be 0.7 eV lower to count, and one with a carrier trapped elsewhere 0.5 eV. Charges that weren't tried can be lower, as the film itself can trap further carriers. A bond is any contact within 0.45 Å of the covalent radii's sum that no third atom bridges at over 80°. Formation energies have the Fermi level at the method's own valence edge, and exchange atoms with Ge and bcc Nb. They leave out what the glass itself gained, where undoing the defect shows a gain. If the Ge held all the change, its formal valence would be the charge plus 5. An atom's spin or share is that in its Voronoi cell.", "charges_tried": ["0", "−1", "−2", "−3"], "site": "2 of 6", "place_angstrom": [2.92, 10.44, 4.98], "bonds_of_the_Nb_that_was_there_in_r2scan": "O at 1.84, O at 1.88, O at 1.92, O at 1.93, O at 2.10 Å", "the_host_cells_atoms_by_number_of_bonds_in_r2scan": {"Nb": {"4": 1, "5": 5, "6": 20, "7": 4}, "O": {"2": 50, "3": 23, "4": 2}}, "structure_before_relaxing_made_from_the_r2scan_host": {"lattice_angstrom": [[11.391, -0.51, 0.042], [-0.488, 11.584, 0.526], [0.043, 0.534, 10.915]], "positions_angstrom": {"Nb1": [5.26, 10.96, 2.83], "Nb2": [8.76, 9.0, 11.28], "Nb3": [1.95, 8.01, 8.81], "Nb4": [6.69, 5.4, 1.23], "Nb5": [4.83, 7.76, 6.17], "Nb6": [0.37, 0.76, 4.22], "Nb7": [-0.12, 10.13, 8.88], "Nb8": [10.24, 8.6, 3.94], "Nb9": [6.65, 6.08, 8.39], "Nb10": [3.52, 9.68, 0.13], "Nb11": [10.43, 5.07, 1.25], "Nb12": [1.67, 3.04, 1.54], "Nb13": [6.79, 10.19, 5.58], "Nb14": [8.67, 8.37, 7.57], "Nb15": [6.38, 10.34, 8.86], "Nb16": [6.58, 2.56, 7.84], "Nb17": [9.64, 4.57, 8.52], "Nb18": [7.45, 6.84, 4.54], "Nb19": [3.63, 2.32, 9.85], "Nb20": [2.87, 5.06, 4.37], "Nb21": [8.82, 2.01, 4.93], "Nb22": [0.56, 8.46, 0.79], "Nb23": [5.5, 2.83, 3.35], "Nb24": [8.36, 11.47, 2.32], "Nb25": [11.1, 1.34, 9.71], "Nb26": [10.67, 5.27, 5.07], "Nb27": [3.59, 5.12, 7.64], "Nb28": [3.33, 1.75, 6.16], "Nb29": [3.07, 6.44, 1.17], "O30": [2.12, 3.67, 3.23], "O31": [10.57, 5.36, 3.07], "O32": [6.5, 6.59, 6.31], "O33": [5.41, 2.52, 9.53], "O34": [3.23, 4.17, 9.18], "O35": [8.13, 2.49, 6.68], "O36": [4.93, 9.71, 1.4], "O37": [3.04, 1.72, 8.12], "O38": [1.25, 2.47, 10.36], "O39": [4.11, 1.92, 4.41], "O40": [6.8, 0.62, 8.24], "O41": [-0.38, 12.03, 8.93], "O42": [7.72, 4.2, 8.6], "O43": [3.11, 11.46, 6.59], "O44": [9.39, 8.85, 9.34], "O45": [6.4, 5.88, 10.19], "O46": [10.06, 7.05, 0.84], "O47": [3.05, 3.86, 6.32], "O48": [1.02, 10.76, 4.89], "O49": [2.6, 4.69, 0.88], "O50": [3.16, 7.76, 10.23], "O51": [10.87, 7.31, 5.12], "O52": [7.07, 10.4, 3.59], "O53": [5.46, 1.19, 2.3], "O54": [9.95, 3.49, 4.77], "O55": [3.2, 8.7, 5.53], "O56": [7.1, 2.83, 4.18], "O57": [0.13, 9.07, 2.55], "O58": [0.27, 8.11, 9.55], "O59": [9.91, 10.48, 4.14], "O60": [1.52, 9.55, 7.83], "O61": [5.31, 2.24, 6.65], "O62": [1.63, 9.46, -0.65], "O63": [8.53, 4.79, 1.21], "O64": [10.33, 0.9, 5.34], "O65": [8.23, 8.64, 5.63], "O66": [2.51, 8.48, 1.42], "O67": [8.92, 9.64, 1.8], "O68": [7.43, 10.2, 10.33], "O69": [8.78, 7.67, 3.35], "O70": [0.76, 1.55, 2.6], "O71": [7.28, 0.09, 0.97], "O72": [0.87, 6.56, 0.96], "O73": [1.09, 5.4, 5.1], "O74": [6.99, 8.11, 8.61], "O75": [4.61, 4.4, 3.96], "O76": [5.0, 10.75, 4.81], "O77": [10.25, 2.72, 8.81], "O78": [8.63, 6.44, 7.97], "O79": [8.7, 5.75, 5.27], "O80": [7.81, 10.2, 7.48], "O81": [2.1, 6.42, 7.87], "O82": [5.89, 3.76, 1.67], "O83": [7.66, 0.34, 5.22], "O84": [1.57, 1.62, 5.44], "O85": [11.38, 3.4, 1.16], "O86": [4.6, 9.93, 9.5], "O87": [5.85, 8.23, 4.63], "O88": [6.75, 5.88, 3.15], "O89": [10.29, 5.29, 10.01], "O90": [3.28, 10.69, 3.16], "O91": [3.26, 12.01, 11.03], "O92": [10.66, 4.99, 7.04], "O93": [3.22, 2.21, 0.83], "O94": [5.49, 4.56, 7.73], "O95": [4.72, 6.9, 8.0], "O96": [9.01, 1.27, 3.03], "O97": [2.77, 6.39, 3.11], "O98": [7.49, 7.8, 11.74], "O99": [4.89, 6.36, 1.27], "O100": [3.78, 6.2, 5.74], "O101": [10.0, 0.47, 0.26], "O102": [10.79, 9.83, 10.94], "O103": [10.41, 9.2, 7.25], "O104": [5.49, 9.49, 6.96], "Ge105": [2.92, 10.44, 4.98]}}, "gap_in_hse06_ev": 4.24, "gap_in_r2scan_ev": 3.14, "levels": [{"charges": "0/−1", "above_valence_edge_in_hse06_ev": 1.23, "below_conduction_edge_in_hse06_ev": 3.01, "above_valence_edge_in_r2scan_ev": 0.53, "notes_on_hse06": ["Here the spin changes on the atoms beside the Ge, and hardly on the Ge itself."]}, {"charges": "−1/−2", "above_valence_edge_in_hse06_ev": 3.92, "below_conduction_edge_in_hse06_ev": 0.32, "above_valence_edge_in_r2scan_ev": 3.13, "notes_on_hse06": ["Here a carrier lies mainly on the film's atoms beyond the defect's first neighbours at charge −2, in a trap that the film has anyway or that the defect made."]}, {"charges": "−2/−3", "above_valence_edge_in_hse06_ev": 3.23, "below_conduction_edge_in_hse06_ev": 1.02, "above_valence_edge_in_r2scan_ev": 2.45, "notes_on_hse06": ["Here a carrier lies mainly on the film's atoms beyond the defect's first neighbours at charge −2, in a trap that the film has anyway or that the defect made."]}, {"charges": "−1/−3", "above_valence_edge_in_hse06_ev": 3.57, "below_conduction_edge_in_hse06_ev": 0.67, "above_valence_edge_in_r2scan_ev": 2.79}], "vertical_levels": [{"from_charge": "0", "to_charge": "−1", "above_valence_edge_in_hse06_ev": 3.21, "below_conduction_edge_in_hse06_ev": 1.04}, {"from_charge": "−3", "to_charge": "−2", "above_valence_edge_in_hse06_ev": 0.63, "below_conduction_edge_in_hse06_ev": 3.61}], "states_in_hse06": [{"charge": "0", "unpaired_electrons": 1, "carriers": "on or beside the defect", "lowest_of_the_charges_tried_at_fermi_levels": "below 1.23 eV", "formation_energy_in_r2scan_ev": 5.84, "bonds_of_the_added_Ge": "O at 1.74, O at 1.75, O at 1.78, O at 1.79 Å", "atoms_with_most_spin": [{"atom": "O90", "spin": 0.62, "from_the_added_atom_angstrom": 1.8, "bonds": "Ge at 1.79, Nb at 2.18 Å"}, {"atom": "O76", "spin": 0.37, "from_the_added_atom_angstrom": 2.6, "bonds": "Nb at 1.94, Nb at 2.02 Å"}], "other_minima": [{"uncorrected_energy_over_this_in_hse06_ev": -0.17, "unpaired_electrons": 1, "carriers": "some trapped elsewhere in the film"}, {"uncorrected_energy_over_this_in_hse06_ev": 0.31, "unpaired_electrons": 1}, {"uncorrected_energy_over_this_in_hse06_ev": 0.79, "unpaired_electrons": 1}], "unpaired_electrons_tried_in_either_method": [1], "starts": {"HSE06": 4, "r²SCAN": 9}, "largest_force_ev_per_angstrom": 0.014, "relaxed_positions_of_atoms_that_moved_over_0.15_angstrom": {"Nb8": [10.44, 8.61, 4.0], "O36": [4.76, 9.9, 1.51], "O38": [1.2, 2.45, 10.17], "O48": [0.91, 10.57, 4.92], "O55": [3.12, 8.72, 5.85], "O69": [8.91, 7.8, 3.49], "O76": [5.11, 10.94, 4.81], "O90": [3.41, 10.5, 3.71], "O91": [3.12, 12.04, 10.98], "Ge105": [2.62, 10.3, 5.3]}}, {"charge": "−1", "unpaired_electrons": 0, "lowest_of_the_charges_tried_at_fermi_levels": "above 1.23 eV and below 3.57 eV", "formation_energy_in_r2scan_ev": 6.37, "correction_included_in_hse06_ev": 0.15, "bonds_of_the_added_Ge": "O at 1.76, O at 1.77, O at 1.78, O at 1.84, O at 2.11 Å", "other_minima": [{"uncorrected_energy_over_this_in_hse06_ev": 0.13, "unpaired_electrons": 0}], "unpaired_electrons_tried_in_either_method": [0], "starts": {"HSE06": 2, "r²SCAN": 8}, "largest_force_ev_per_angstrom": 0.009, "relaxed_positions_of_atoms_that_moved_over_0.15_angstrom": {"Nb6": [0.53, 0.67, 4.19], "O55": [3.22, 8.81, 5.65], "O59": [10.04, 10.38, 4.26], "O90": [3.3, 10.68, 3.34]}}, {"charge": "−2", "unpaired_electrons": 1, "carriers": "some trapped elsewhere in the film", "formation_energy_in_r2scan_ev": 9.5, "correction_included_in_hse06_ev": 0.33, "bonds_of_the_added_Ge": "O at 1.76, O at 1.76, O at 1.78, O at 1.85, O at 2.09 Å", "atoms_with_most_spin": [{"atom": "Nb14", "spin": 0.7, "from_the_added_atom_angstrom": 6.4, "bonds": "O at 2.03, O at 2.04, O at 2.06, O at 2.06, O at 2.07, O at 2.10, O at 2.45 Å"}], "other_minima": [{"uncorrected_energy_over_this_in_hse06_ev": 0.15, "unpaired_electrons": 1}, {"uncorrected_energy_over_this_in_hse06_ev": 0.71, "unpaired_electrons": 1, "carriers": "on or beside the defect"}], "unpaired_electrons_tried_in_either_method": [1], "starts": {"HSE06": 3, "r²SCAN": 12}, "largest_force_ev_per_angstrom": 0.028, "relaxed_positions_of_atoms_that_moved_over_0.15_angstrom": {"Nb6": [0.57, 0.69, 4.17], "Nb7": [-0.25, 10.05, 8.81], "Nb14": [8.49, 8.26, 7.5], "Nb16": [6.7, 2.39, 7.85], "O32": [6.71, 6.94, 6.46], "O36": [4.84, 9.83, 1.44], "O39": [4.22, 2.02, 4.46], "O42": [7.7, 3.98, 8.71], "O48": [1.18, 10.76, 4.91], "O55": [3.24, 8.84, 5.64], "O59": [10.08, 10.45, 4.11], "O64": [10.46, 0.91, 5.22], "O65": [8.33, 8.74, 5.46], "O70": [0.93, 1.5, 2.56], "O74": [6.89, 8.13, 8.74], "O78": [8.5, 6.31, 8.17], "O90": [3.32, 10.73, 3.33]}}, {"charge": "−3", "unpaired_electrons": 0, "carriers": "on or beside the defect", "lowest_of_the_charges_tried_at_fermi_levels": "above 3.57 eV", "formation_energy_in_r2scan_ev": 11.95, "correction_included_in_hse06_ev": 0.55, "bonds_of_the_added_Ge": "O at 1.79, O at 1.96 Å", "other_minima": [{"uncorrected_energy_over_this_in_hse06_ev": 0.16, "unpaired_electrons": 0}, {"uncorrected_energy_over_this_in_hse06_ev": 0.89, "unpaired_electrons": 2, "carriers": "some away from the defect"}], "unpaired_electrons_tried_in_either_method": [0, 2], "starts": {"HSE06": 3, "r²SCAN": 21}, "largest_force_ev_per_angstrom": 0.013, "relaxed_positions_of_atoms_that_moved_over_0.15_angstrom": {"Nb1": [5.37, 11.02, 2.65], "Nb3": [2.16, 8.18, 8.71], "Nb4": [6.73, 5.52, 1.33], "Nb5": [4.9, 7.77, 6.49], "Nb7": [-0.4, 9.95, 8.64], "Nb8": [10.64, 8.77, 3.92], "Nb9": [6.61, 5.81, 8.52], "Nb10": [3.57, 9.8, 0.59], "Nb12": [1.64, 3.08, 1.71], "Nb13": [6.69, 10.29, 5.52], "Nb14": [8.24, 8.3, 7.57], "Nb15": [6.32, 10.28, 9.04], "Nb16": [6.48, 2.44, 7.87], "Nb18": [7.59, 7.12, 4.54], "Nb19": [3.41, 2.19, 9.72], "Nb22": [0.65, 8.37, 0.56], "Nb25": [10.91, 1.19, 9.51], "Nb28": [3.31, 1.67, 6.02], "O32": [6.79, 6.95, 6.66], "O33": [5.21, 2.46, 9.45], "O36": [5.35, 9.64, 1.3], "O37": [2.99, 1.74, 7.91], "O38": [1.18, 2.14, 9.77], "O41": [-0.87, 11.85, 8.75], "O42": [7.67, 4.03, 8.71], "O43": [3.11, 11.44, 6.43], "O44": [9.18, 8.63, 9.3], "O48": [0.43, 10.53, 4.91], "O49": [2.7, 4.63, 1.02], "O50": [3.14, 7.49, 10.18], "O51": [11.06, 7.26, 4.94], "O55": [3.28, 8.58, 7.2], "O57": [0.21, 9.12, 2.35], "O59": [9.78, 10.6, 3.8], "O60": [1.22, 9.79, 7.83], "O62": [1.94, 9.23, -0.62], "O65": [8.05, 8.84, 5.61], "O67": [8.89, 9.68, 1.62], "O69": [8.95, 7.92, 3.51], "O74": [6.73, 8.23, 8.79], "O76": [4.89, 10.64, 4.55], "O77": [10.12, 2.67, 8.73], "O78": [8.51, 6.3, 8.27], "O79": [8.75, 5.97, 5.32], "O84": [1.54, 1.52, 5.34], "O86": [4.64, 10.0, 9.78], "O87": [5.72, 8.06, 4.8], "O88": [6.89, 6.07, 3.17], "O89": [10.34, 5.15, 10.05], "O90": [3.48, 10.8, 2.26], "O91": [3.1, 12.0, 10.77], "O93": [2.85, 2.12, 0.68], "O95": [4.79, 6.64, 8.14], "O100": [3.77, 6.37, 5.79], "O102": [10.84, 9.72, 10.76], "O103": [10.09, 8.8, 7.15], "O104": [5.43, 9.65, 6.86], "Ge105": [3.11, 10.12, 5.21]}}], "notes_on_the_results": {"warnings": ["A later check found that this learned potential's quench tends to leave Nb₂O₅ too open. We haven't tested how that affects the defects."]}}